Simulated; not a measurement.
{"formula": "Cu3S2F2", "space_group": "P2_1/c", "property": "plasma frequency and Fermi velocity", "method": {"name": "r²SCAN", "program": "The DFT code and BoltzTraP2 26.3.1", "known_error": "In our tests on 28 metals, its plasma frequencies missed the measured ones by 13% in the median and were mostly too high, most of all in the magnets Fe and FeSn, at 1.7 and 2.6 times the measured."}, "notes": ["BoltzTraP2 interpolated the bands from 2718 irreducible k-points. The sums over the Fermi surface are at 300 K, without spin–orbit coupling. The plasma frequency is Drude's, unscreened. All electrons are taken to have one mean free path λ, which isn't calculated. Correlations that make electrons heavier are left out.", "These are the figures of the magnetic order that is given, and can change much with that order.", "The remaining notes are on the crystal's structure and ground state.", "r²SCAN can give a metal moments that are too large, or that the real one lacks, and can choose the wrong order."], "caution": "Some of these results are doubtful; see the notes after them.", "structure": {"cell": {"a": 5.289, "b": 7.77, "c": 6.113, "beta": 120.34}, "sites": [["Cu", "2a", 0, 0, 0], ["Cu", "4e", 0.3434, 0.0821, 0.7012], ["S", "4e", 0.4019, 0.1562, 0.0774], ["F", "4e", 0.1408, 0.517, 0.8611]], "relaxed_in": "r²SCAN", "starting_structure": "a calculated one from the Alexandria database"}, "values": {"plasma_frequency_eV": 0.99, "rms_fermi_velocity_1e5_m_per_s": 1.88, "resistivity_times_mean_free_path_1e-16_ohm_m2": 103, "lowest_plasma_frequency_eV": 0.38, "highest_plasma_frequency_eV": 1.36, "resistivity_times_mean_free_path_along_best_axis_1e-16_ohm_m2": 58.7, "resistivity_times_mean_free_path_along_worst_axis_1e-16_ohm_m2": 516}, "ground_state": {"method": "r²SCAN", "program": "dft", "energy_above_hull_meV_per_atom": 119, "magnetic_order": "antiferromagnetic"}, "notes_on_the_results": {"notes": ["The plasma frequency is 1.36 eV at 2° from c, 0.97 along b and 0.38 at 2° from the normal to the bc plane, with a root mean square of 0.99. On their own k-mesh, these sums have 0.16 states per eV and atom at the Fermi level.", "The resistivity times λ is 58.7 × 10⁻¹⁶ Ω m² along c, 99.1 along b and 516 normal to the bc plane, with a harmonic mean of 103.", "In this method it has few carriers, whose number rests on a slight overlap of the bands, so these figures are only rough.", "The remaining notes are on the crystal's structure and ground state.", "The ground state's bands, in r²SCAN, touch or overlap only slightly, and that functional can close a real gap."]}, "run_times": {"this_property": ["r²SCAN single point with band energies, 26 runs (28 atoms, 192 k-points, spin-polarised): from 86 s (bands at 57 k-points) to 2.5 min (bands at 186 k-points) on 16 vCPUs (AMD EPYC), summing to 52 min.", "BoltzTraP2, band interpolation and Boltzmann transport, 5 runs (28 atoms, 16 bands): from 3 s (57 irreducible k-points) to 41 s (2,718 irreducible k-points) on 4 vCPUs (AMD EPYC), summing to 58 s.", "Together these used 14 vCPU-hours."]}}